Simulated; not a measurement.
{"formula": "Y2RhPd", "space_group": "Pmc2_1", "property": "Bader charges", "method": {"name": "r²SCAN, with Bader's analysis of the density", "program": "our DFT code", "known_error": "In our tests on over 100 crystals, our DFT code's and VASP's mean charges of an element differed by 0.01 e in the median, and by about 0.3 e at most, in perchlorates, where our DFT code's match a calculation with all the electrons."}, "notes": ["A Bader charge is not an oxidation state: in a salt it's usually smaller, and in an alloy it also counts how the atoms share the space.", "Our own script averages the atoms' charges, and gives any maximum of the density on a bond between two like atoms of a non-metal or metalloid to those atoms.", "Electrons between the atoms, as in an electride, count as an atom's unless the density has a maximum there."], "caution": "The crystal's structure or ground state is in some doubt; see the notes after the results.", "structure": {"cell": {"a": 4.401, "b": 5.593, "c": 7.033}, "sites": [["Y", "2a", 0, 0.1141, 0], ["Y", "2b", 0.5, 0.3942, 0.3616], ["Rh", "2a", 0, 0.4124, 0.6355], ["Pd", "2b", 0.5, 0.1012, 0.7192]], "relaxed_in": "r²SCAN", "starting_structure": "a calculated one from the Open Quantum Materials Database"}, "values": {"mean_charges_e": {"Y": 1.63, "Rh": -1.72, "Pd": -1.54}, "mean_basin_volumes_Å3": {"Y": 15.9, "Rh": 27.8, "Pd": 27.0}}, "ground_state": {"method": "r²SCAN", "program": "our DFT code", "energy_above_hull_meV_per_atom": 20, "magnetic_order": "none"}, "notes_on_the_results": {"notes": ["The remaining notes are on the crystal's structure and ground state.", "Another structure of this formula, one from Alexandria in space group P4/mmm, lies 6 meV per atom below the crystal."]}, "run_times": {"this_property": ["Our DFT code, r²SCAN single point with Bader charges (8 atoms, 480 k-points): 66 s on 4 vCPUs (Intel Xeon)."]}}